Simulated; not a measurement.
{"formula": "CaWO4", "space_group": "I4_1/a", "property": "the electronic and static permittivities, Born charges and optical vibrations at Γ", "method": {"name": "the dielectric response, starting from the crystal as relaxed in PBE+U (U = 6.2 eV on W)", "program": "our DFT code", "run_in": "PBE+U", "as_run": ["Our DFT code calculated the response to a field and the vibrations at Γ by perturbation theory in PBE+U, for the relaxed crystal."], "by_quantity": ["birefringence: PBE+U, of the electrons alone, at long wavelengths; in size", "refractive index: PBE+U, of the electrons alone, at long wavelengths"], "in_general": "Perturbation theory gives the electronic permittivity and, except in most magnets, the Born charges. Where it can't take the ground state's functional, another stands in. Harmonic vibrations give the ions' part. Against measurements, r²SCAN's electronic permittivity was typically 5% off (HSE06's 2%), at worst 31% high or 66% low, and the top frequency 3%. Across 120 crystals, r²SCAN's static permittivity was typically 4% off below 20, and 21% above. Our DFT code gives the electrons' response and force constants. A repeat uses VASP. Our own scripts take slopes where runs give only forces or Berry phases, impose symmetry and sum rules, find the modes, and apply Gonze and Lee's formulas."}, "notes": ["Our DFT code calculated the response to a field and the vibrations at Γ by perturbation theory in PBE+U, for the relaxed crystal."], "values": {"electronic_permittivity": 3.73, "static_permittivity": 11.7, "refractive_index": 1.932, "birefringence": 0.014, "lowest_optical_vibration_at_Γ_in_cm⁻¹": 82, "highest_vibration_at_Γ_without_the_longitudinal_shift_in_cm⁻¹": 890, "highest_vibration_at_Γ_with_the_longitudinal_shift_in_cm⁻¹": 890}, "structure": {"origin_choice": 2, "cell": {"a": 5.309, "c": 11.503}, "sites": [["Ca", "4a", 0, 0.25, 0.125], ["W", "4b", 0, 0.25, 0.625], ["O", "16f", 0.1516, 0.0085, 0.7103]], "relaxed_in": "PBE+U (U = 6.2 eV on W)", "starting_structure": "a measured one from the Crystallography Open Database"}, "notes_on_the_results": {"notes": ["Electronic permittivity ε∞, with the ions held: 3.72 in the plane of a and b and 3.77 along c, with a mean of 3.73. Well below the gap and above the vibrations, the mean gives a refractive index of 1.932, and the birefringence is 0.014, with the higher index for a field along c.", "Born charges in e, as means over directions: Ca +2.85, W +4.59, O −1.86 (principal values −3.22, −1.25 and −1.12).", "Static permittivity, with the ions free and the cell held: 12.2 in the plane of a and b and 10.7 along c, with a mean of 11.7. Of the 7.97 that the ions add to the mean, 3.90 comes from the vibration at 179 cm⁻¹ (kinetic energy 83% Ca), 1.53 from that at 223 cm⁻¹ (81% O and 14% Ca) and 0.77 from that at 284 cm⁻¹ (90% O). The lowest vibration that adds 0.1 or more is at 138 cm⁻¹ (92% O), and adds 0.32. The polar vibrations' mean frequency, weighted by what each adds and taken over inverse squares, is 201 cm⁻¹.", "Optical vibrations at Γ, without the longitudinal shift, run from 82 to 890 cm⁻¹, and number 33. The lowest one's kinetic energy is 84% W and 14% O, and the highest one's 100% O. With the field that a long polar wave brings, the polar vibrations reach 868 cm⁻¹ at most, so the highest frequency is still the 890 of one that isn't polar."]}, "run_times": {"this_calculation": ["Our DFT code, PBE+U DFPT Γ-point phonons, permittivity and Born charges with their ground state (12 atoms, 75 k-points): 45 s on 16 vCPUs (Intel Xeon)."]}}